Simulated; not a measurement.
{"formula": "Sr5Ge2N6", "space_group": "C2/c", "property": "point defect", "of": {"defect": "interstitial Sr"}, "method": {"name": "HSE06 supercell at one k-point, with the atoms held where r²SCAN left them after a search in PBEsol, and corrected for its size", "program": "VASP 6.6.1, with our DFT code for the band gap and the permittivities, and pydefect 0.10.1 for the correction", "known_error": "This sort of defect wasn't checked systematically, but donors' levels deeper than 0.1 eV were 0.3 eV from measured ones on average, and anion vacancies' 0.5 eV."}, "notes": ["Charges from +2 to 0 were calculated, in a supercell of 78 atoms whose images lie 10.4 Å apart. There, at one mean-value k-point, away from Γ, VASP relaxed seven defect structures with PBEsol, and then, with r²SCAN, the best at each charge that the defect held. A relaxation stops, often at its first step in the second functional, once it is predicted to gain under 4 meV more in the first or 8 meV in the second, and that gain is counted. One that runs out of steps may have up to 50 meV left. The size correction (after Kumagai and Oba) uses a static permittivity of 17 to 37 by axis.", "Only its likeliest places were calculated, so a lower one may have been missed. Only the nearest neighbours are listed, so longer bonds may be left out.", "The remaining notes are on the crystal's structure and ground state.", "The gap in r²SCAN is typically 20 to 30% too narrow, by our tests."], "caution": "Some of these results are doubtful; see the notes after them.", "values": {"host_band_gap_eV": 2.51, "stable_charges": [2, 1, 0], "further_charges_may_be_stable": true, "transition_levels": [{"charges": "+2/+1", "above_valence_band_eV": 2.48, "below_conduction_band_eV": 0.03, "kind": "shallow donor"}, {"charges": "+1/0", "above_valence_band_eV": 2.51, "below_conduction_band_eV": 0.0, "kind": "shallow donor"}]}, "structure": {"cell": {"a": 10.381, "b": 6.556, "c": 13.561, "beta": 100.17}, "sites": [["Sr", "4e", 0, 0.1215, 0.25], ["Sr", "8f", 0.0581, 0.2344, 0.9968], ["Sr", "8f", 0.1553, 0.4122, 0.7155], ["Ge", "8f", 0.223, 0.3746, 0.4239], ["N", "8f", 0.0564, 0.4613, 0.373], ["N", "8f", 0.1484, 0.0435, 0.6483], ["N", "8f", 0.2169, 0.0744, 0.4364]], "relaxed_in": "r²SCAN", "starting_structure": "a calculated one from the Materials Project"}, "ground_state": {"method": "r²SCAN", "program": "our DFT code", "energy_above_hull_meV_per_atom": 0, "magnetic_order": "none"}, "notes_on_the_results": {"notes": ["VASP then ran HSE06 on two of the defect's structures and on the perfect cell, with the atoms held. Those are the states that were stable in r²SCAN or might become so, and the hybrid hasn't tested any other charge. The valence-band top is the perfect cell's highest level, moved by r²SCAN's step from its k-point to the true top, and the gap of 2.5 eV is HSE06's by our DFT code.", "As the Fermi level rises through the gap, the defect's charge goes from +2 to +1, then 0. (+2/+1) is shallow: no deeper state of its electron was found, and a hydrogen-like model with a calculated band mass of 0.31 free-electron masses binds it by roughly 0.031 eV. (+1/0) is shallow: no deeper state of its electron was found, and a hydrogen-like model with a calculated band mass of 0.31 free-electron masses binds it by under 0.01 eV. No negative state was found to be stable in the gap.", "Counting from the valence-band top, the study from r²SCAN's energies, in the same gap, has (+2/+1) shallow, about 0.031 eV from the conduction-band bottom by a hydrogen-like model; (+1/0) shallow, under 0.01 eV from the conduction-band bottom by a hydrogen-like model.", "At a charge of +2, it has 4 N at 2.47 to 2.68 Å, and one Sr atom has moved 1.1 Å away from it.", "In HSE06 some of the charge is in a band at a charge of +1, so that state is left out.", "No run was made at a negative charge, since the search stops where PBEsol shows no level of the defect's own for more electrons, so such a state isn't ruled out.", "These further numbers aren't settled. A state at a charge of +1 isn't counted, since some of the charge is in a band. If it is counted, then by HSE06's own states, at +2 and +1, (+2/+1) lies 0.30 eV inside the conduction band. The energy of so spread an electron depends on the cell. At its one k-point, the perfect crystal's lowest empty level lies 0.70 eV above the conduction-band bottom, and the electron gains up to 0.10 eV by exchange with itself.", "A shallow level's depth isn't the hybrid's own, since the model takes its mass and permittivity from the study in r²SCAN. HSE06 often makes so wide a gap too narrow, by a few tenths of an eV or, in the widest, by over 2 eV, so levels may lie further from one edge or both than is given, and one just inside the true gap may be missed."]}, "run_times": {"this_property": ["Our DFT code, r²SCAN single point (26 atoms, 24 k-points): 23 s on 4 vCPUs (AMD EPYC).", "Our DFT code, HSE06 single point with band energies (26 atoms, 30 k-points, bands at 3 k-points): 4.0 min on 16 vCPUs (AMD EPYC).", "Our DFT code, r²SCAN single point with band energies (26 atoms, 50 k-points, bands at 4 k-points): 26 s on 16 vCPUs (Intel Xeon).", "Our DFT code, r²SCAN DFPT Γ-point phonons, permittivity and Born charges with their ground state (26 atoms, 32 k-points, further k-points of its own for the field's response): 2.4 min on 16 vCPUs (AMD EPYC).", "Our DFT code, r²SCAN DFPT Γ-point phonons with their ground state (26 atoms, 147 k-points): 4.1 min on 16 vCPUs (AMD EPYC).", "pydefect, finite-size charge corrections, 12 runs: 2 to 11 s each on 4 vCPUs (AMD EPYC), summing to 49 s.", "Its runs, timed or not, include those on the perfect crystal, and the semilocal search for the defect's structures."]}}